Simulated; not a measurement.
{"formula": "Y4SnPSe2", "space_group": "P2/m", "property": "Mössbauer parameters", "of": {"nucleus": "119Sn"}, "method": {"name": "r²SCAN+rVV10", "program": "dft", "known_error": "In our tests its isomer shifts missed 27 measured ones by 0.12 mm/s on average, and its splittings were typically a quarter off, and too large for tin(II)."}, "notes": ["The parameters are for atoms at rest. Velocities are for the γ ray of 23.87 keV. The splitting has the sign of eQVzz, for the excited level's tabulated quadrupole moment Q of −132 mb (Stone, IAEA, INDC(NDS)-0833, 2021).", "The isomer shift is against CaSnO₃ or SnO₂, from the density at the nucleus by a straight line that is fitted to the measured shifts of 27 sites. How well it ranks similar crystals hasn't been tested.", "Spin–orbit coupling is left out, which can move the gradients at and beside Sn. In our tests it moved some heavy elements' by next to nothing, and Bi's in Bi₂Se₃ by over half."], "structure": {"cell": {"a": 7.177, "b": 4.128, "c": 7.193, "beta": 109.4}, "sites": [["Y", "2m", 0.2372, 0, 0.7362], ["Y", "2n", 0.2467, 0.5, 0.2593], ["Sn", "1a", 0, 0, 0], ["P", "1f", 0, 0.5, 0.5], ["Se", "1e", 0.5, 0.5, 0], ["Se", "1g", 0.5, 0, 0.5]], "relaxed_in": "r²SCAN+rVV10", "starting_structure": "a calculated one from the Alexandria database"}, "values": {"sites": {"Sn": {"isomer_shift_mm_per_s": 1.92, "quadrupole_splitting_mm_per_s": -0.11, "Vzz_1e21_V_per_m2": 1.17, "asymmetry": 0.77, "Vzz_axis": "along b"}}}, "ground_state": {"method": "r²SCAN+rVV10", "program": "dft", "energy_above_hull_meV_per_atom": 44, "magnetic_order": "none"}, "notes_on_the_results": {"notes": ["At Sn, a coarser mesh of k-points changes the quadrupole splitting by 0.02 mm/s.", "By Löwdin's projections, Sn's valence shell holds 1.33 s and 3.36 p electrons, of which the p orbital along the axis of Vzz holds 1.09 electrons, and the two across it 1.13 each on average. These counts move charge from anions to cations, so they compare only between sites with like neighbours, and to about 0.03 electron. In our tests an imbalance of under 0.2 electron followed the gradient poorly. In a few test crystals an s electron was worth about +3.6 mm/s of shift, and a p electron −0.4."]}, "run_times": {"this_property": ["r²SCAN+rVV10 single point with electric field gradients, 2 runs (8 atoms): 19 s (972 k-points) and 31 s (1,920 k-points) on 16 vCPUs (AMD EPYC).", "r²SCAN+rVV10 single point (8 atoms, 420 k-points): 16 s on 16 vCPUs (AMD EPYC).", "Together these used 18 vCPU-minutes."]}}